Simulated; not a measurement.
{"formula": "La3Rh8Bi", "space_group": "R3m", "property": "relaxed structure and formation energy", "method": {"name": "r²SCAN", "program": "our DFT code", "known_error": "On alloys and other crystals with few anions or none in our tests, it missed measured formation enthalpies by 0.05 eV per atom and volumes by 1.5% on average. Its competing phases and elements may have used any of our builds. Put on one zero, their energies agreed within 0.13 meV per atom in nine of ten, but about one magnetic run in fifty ended in another state."}, "notes": ["The values with spin–orbit coupling rest on a further run, with no atom moved. All the others leave it out. In our tests on six compounds, our DFT code and VASP differed by 0.01 eV per atom on average in the coupling's effect on the formation energy.", "The hull is built from a list of measured and predicted phases of these elements, in the same method. Most of those were relaxed by a learned potential and then loosely by DFT, which in a few left the potential's cell as it was.", "In our tests the cohesive energies of 22 transition metals missed by 0.4 eV per atom on average, and a compound carries its elements' errors in proportion.", "Without spin–orbit coupling, which lowers free atoms of Tl, Pb, Bi and Po, the cohesive energy is too high.", "The states at the Fermi level are averaged over about 0.1 eV.", "A label such as La1 counts that element's sites, in the structure's order.", "The formation energy is relative to double hcp La, fcc Rh and rhombohedral Bi.", "Our list of phases has no other structure of this formula, so none was compared."], "structure": {"cell": {"a": 5.405, "c": 26.404}, "sites": [["La", "3a", 0, 0, 0], ["La", "3a", 0, 0, 0.1262], ["La", "3a", 0, 0, 0.5058], ["Rh", "3a", 0, 0, 0.3133], ["Rh", "3a", 0, 0, 0.8139], ["Rh", "9b", 0.1671, 0.8329, 0.3965], ["Rh", "9b", 0.167, 0.833, 0.8982], ["Bi", "3a", 0, 0, 0.6305]], "relaxed_in": "r²SCAN", "before_relaxation": {"source": "a calculated one from the Alexandria database", "space_group": "R3m", "cell": {"a": 5.433, "c": 26.666}, "sites": [["La", "3a", 0, 0, 0], ["La", "3a", 0, 0, 0.1263], ["La", "3a", 0, 0, 0.5046], ["Rh", "3a", 0, 0, 0.3139], ["Rh", "3a", 0, 0, 0.8142], ["Rh", "9b", 0.1671, 0.8329, 0.397], ["Rh", "9b", 0.167, 0.833, 0.8982], ["Bi", "3a", 0, 0, 0.6288]]}}, "values": {"formation_energy_eV_per_atom": -0.544, "energy_above_hull_meV_per_atom": 51, "cohesive_energy_eV_per_atom": 5.34, "band_gap_eV": 0.0, "states_at_fermi_level_per_eV_per_atom": 0.55, "unenhanced_sommerfeld_coefficient_mJ_per_K2_per_mol_of_atoms": 1.3, "density_g_per_cm3": 10.81, "volume_Å3_per_atom": 18.55, "magnetic_order": "none", "formation_energy_with_spin_orbit_eV_per_atom": -0.528, "band_gap_with_spin_orbit_eV": 0.0, "states_at_fermi_level_with_spin_orbit_per_eV_per_atom": 0.62, "dimensions_of_bonding": 3, "is_polar": true, "nearest_neighbours_Å": {"Rh–Rh": 2.66, "Rh–Bi": 3.05, "La–Rh": 3.11}, "neighbours": {"La1": "12 Rh (3 at 3.11, 3 at 3.16 and 6 at 3.18 Å), 3 Bi at 3.26 Å and 1 La at 3.33 Å", "La2": "12 Rh (9 at 3.17 and 3 at 3.19 Å) and 4 La (1 at 3.33 and 3 at 3.35 Å)", "La3": "12 Rh (6 at 3.12, 3 at 3.19 and 3 at 3.28 Å), 1 Bi at 3.29 Å and 3 La at 3.35 Å", "Rh1": "6 Rh (3 at 2.66 and 3 at 2.70 Å), 3 Bi at 3.15 Å and 3 La at 3.16 Å [icosahedron]", "Rh2": "6 Rh (3 at 2.71 and 3 at 2.72 Å) and 6 La (3 at 3.17 and 3 at 3.19 Å) [icosahedron]", "Rh3": "6 Rh (2 at 2.69, 1 at 2.70 and 3 at 2.71 Å), 1 Bi at 3.05 Å and 5 La (2 at 3.17, 2 at 3.18 and 1 at 3.28 Å) [icosahedron]", "Rh4": "6 Rh at 2.66 to 2.72 Å, 4 La (1 at 3.11, 2 at 3.12 and 1 at 3.19 Å) and 2 Bi at 3.21 Å [icosahedron]", "Bi": "12 Rh (3 at 3.05, 3 at 3.15 and 6 at 3.21 Å) and 4 La (3 at 3.26 and 1 at 3.29 Å)"}, "lowest_mixture_of_other_formulas": [{"formula": "LaRh3", "space_group": "P6_3/mmc", "share_of_atoms": 0.667, "formation_energy_eV_per_atom": -0.553, "structure_is_from": "the Materials Project"}, {"formula": "La2Rh3Bi2", "space_group": "I2_13", "share_of_atoms": 0.292, "formation_energy_eV_per_atom": -0.778, "structure_is_from": "Alexandria"}, {"formula": "Rh", "share_of_atoms": 0.042}], "energy_above_that_mixture_meV_per_atom": 51}, "notes_on_the_results": {"notes": ["DFT reaches this structure both by itself and after a learned potential has taken the relaxation's first steps. No distortion of lower symmetry was looked for, except any that an order of spins or orbitals brings, so the crystal may be unstable against one.", "No lower state came from starting with parallel spins."]}, "run_times": {"relaxation_and_ground_state": ["The learned potential PET-MAD, first guess at the structure, which DFT may not use (12 atoms): 14 s on 4 vCPUs (AMD EPYC).", "Our DFT code, r²SCAN single point, 6 runs (12 atoms): from 16 s (196 k-points, light settings) to 36 s (500 k-points) on 4 vCPUs (AMD EPYC), summing to 2.7 min.", "Our DFT code, r²SCAN relaxation (12 atoms, 196 k-points, 6 steps): 16 s on 16 vCPUs (AMD EPYC).", "Our DFT code, r²SCAN relaxation (12 atoms, 64 k-points, 5 steps): 18 s on 4 vCPUs (AMD EPYC).", "Our DFT code, r²SCAN single point with band energies (12 atoms, 242 k-points, bands at 98 k-points): 16 s on 16 vCPUs (AMD EPYC).", "Our DFT code, r²SCAN single point with density of states (12 atoms, 108 k-points, 864-point k-mesh for the density of states): 12 s on 16 vCPUs (AMD EPYC).", "Our DFT code, r²SCAN+SOC single point with density of states (12 atoms, 108 k-points, 864-point k-mesh for the density of states): 44 s on 16 vCPUs (AMD EPYC).", "Together these used 36 vCPU-minutes."]}}